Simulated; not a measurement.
{"formula": "Ca3MgTe4", "space_group": "Cmmm", "property": "relaxed structure and formation energy", "method": {"name": "r²SCAN+rVV10", "program": "dft", "known_error": "On compounds with a large volume per atom in our tests, it missed measured formation enthalpies by 0.06 eV per atom and volumes by 1.7% on average. Its competing phases and elements may have used any of our builds. Put on one zero, their energies agreed within 0.13 meV per atom in nine of ten, but about one magnetic run in fifty ended in another state."}, "notes": ["A learned potential took the relaxation's first steps, and DFT finished it. No distortion of lower symmetry was looked for, except any that an order of spins or orbitals brings, so the crystal may be unstable against one.", "The values with spin–orbit coupling rest on a further run, with no atom moved. All the others leave it out.", "The hull is built from a list of measured and predicted phases of these elements, in the same method. Most of those were relaxed by a learned potential and then loosely by DFT, which in a few left the potential's cell as it was.", "A label such as Ca1 counts that element's sites, in the structure's order.", "The formation energy is relative to fcc Ca, hcp Mg and trigonal Te.", "Our list of phases has no other structure of this formula, so none was compared.", "The gap in r²SCAN+rVV10 is typically 20 to 30% too narrow, by our tests.", "With spin–orbit coupling a gap in r²SCAN+rVV10 is usually too narrow, so it needn't be nearer the real one than the gap without."], "structure": {"cell": {"a": 8.832, "b": 12.506, "c": 4.417}, "sites": [["Ca", "2a", 0, 0, 0], ["Ca", "4f", 0.25, 0.25, 0.5], ["Mg", "2b", 0.5, 0, 0], ["Te", "4h", 0.2632, 0, 0.5], ["Te", "4i", 0, 0.2558, 0]], "relaxed_in": "r²SCAN+rVV10", "before_relaxation": {"source": "a calculated one, made by putting other elements into a structure from the Materials Project or the Crystallography Open Database and relaxing it with the learned potential PET-OMat", "space_group": "Cmmm", "cell": {"a": 8.89, "b": 12.605, "c": 4.462}, "sites": [["Ca", "2a", 0, 0, 0], ["Ca", "4f", 0.25, 0.25, 0.5], ["Mg", "2b", 0.5, 0, 0], ["Te", "4h", 0.2638, 0, 0.5], ["Te", "4i", 0, 0.2559, 0]]}}, "values": {"formation_energy_eV_per_atom": -1.672, "energy_above_hull_meV_per_atom": 30, "cohesive_energy_eV_per_atom": 3.98, "band_gap_eV": 2.0, "gap_is_direct": true, "least_direct_gap_eV": 2.0, "density_g_per_cm3": 4.46, "volume_Å3_per_atom": 30.49, "magnetic_order": "none", "formation_energy_with_spin_orbit_eV_per_atom": -1.663, "band_gap_with_spin_orbit_eV": 1.73, "least_direct_gap_with_spin_orbit_eV": 1.73, "dimensions_of_bonding": 3, "is_polar": false, "nearest_neighbours_Å": {"Mg–Te": 3.04, "Ca–Te": 3.12}, "neighbours": {"Ca1": "6 Te (2 at 3.20 and 4 at 3.21 Å) [CaTe₆ octahedron]", "Ca2": "6 Te (4 at 3.12 and 2 at 3.13 Å) [CaTe₆ octahedron]", "Mg": "6 Te (4 at 3.04 and 2 at 3.05 Å) [MgTe₆ octahedron, angles 87 to 93°]", "Te1": "2 Mg at 3.04 Å and 4 Ca (2 at 3.13 and 2 at 3.21 Å)", "Te2": "1 Mg at 3.05 Å and 5 Ca (4 at 3.12 and 1 at 3.20 Å)"}, "lowest_mixture_of_other_formulas": [{"formula": "CaTe", "space_group": "Fm-3m", "share_of_atoms": 0.75, "formation_energy_eV_per_atom": -1.927, "structure_is_from": "the Materials Project"}, {"formula": "MgTe", "space_group": "P6_3mc", "share_of_atoms": 0.25, "formation_energy_eV_per_atom": -1.029, "structure_is_from": "the Materials Project"}], "energy_above_that_mixture_meV_per_atom": 30}, "notes_on_the_results": {"notes": ["Through its 6 Te, Ca1 shares edges with 10 Ca and 2 Mg, and corners with 6 Mg. Through its 6 Te, Ca2 shares edges with 8 Ca and 4 Mg, and corners with 6 Ca (Ca–Te–Ca 176 to 177°). Through its 6 Te, Mg shares edges with 10 Ca and 2 Mg, and corners with 6 Ca.", "No moments survive from a start with parallel spins.", "The band gap is direct, at Γ."]}, "run_times": {"relaxation_and_ground_state": ["The learned potential PET-MAD, first guess at the structure, which DFT may not use (8 atoms): 25 s on 4 vCPUs (Intel Xeon).", "r²SCAN+rVV10 single point, 3 runs (8 atoms): from 5 s (45 k-points, spin-polarised) to 19 s (144 k-points) on 4 vCPUs, summing to 29 s.", "r²SCAN+rVV10 relaxation (8 atoms, 45 k-points, 4 steps): 14 s on 4 vCPUs (Intel Xeon Platinum 8375C).", "r²SCAN+rVV10 single point with band energies (8 atoms, 45 k-points, bands at 72 k-points): 9 s on 16 vCPUs (Intel Xeon).", "r²SCAN+rVV10 single point with band energies (8 atoms, 45 k-points, bands at 21 k-points): 3 s on one H100 GPU.", "r²SCAN+rVV10+SOC single point with band energies (8 atoms, 32 k-points, bands at 11 k-points): 52 s on 4 vCPUs (AMD EPYC 7R43).", "r²SCAN+rVV10+SOC single point with band energies (8 atoms, 32 k-points, with a search for the band edges over many further k-points): 9 s on 16 vCPUs (AMD EPYC).", "Together these used 13 vCPU-minutes and 3 s of an H100."]}}